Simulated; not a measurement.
{"formula": "HfFe5P3", "space_group": "P2_1/m", "property": "electric field gradients and quadrupole couplings", "method": {"name": "r²SCAN", "program": "dft", "known_error": "In our tests on 74 crystals, none a known magnet or with a U, 83 quadrupole couplings lay typically 10% from the measured ones, but small ones can be far off, and in four salts with nearly degenerate d orbitals Fe's Mössbauer splittings were mostly 1.6 to 3 times too large."}, "notes": ["The gradients are for atoms at rest. Vzz is the tensor's principal value of largest size. A coupling is the size of eQVzz/h, for the isotope's tabulated quadrupole moment Q (Stone, IAEA, INDC(NDS)-0833, 2021). A site's number counts its element's sites in the structure's order.", "Spin–orbit coupling is left out, which can move the gradients at and beside Hf. In our tests it moved some heavy elements' by next to nothing, and Bi's in Bi₂Se₃ by over half.", "The gradients are those of the magnetic state, whose order, uneven filling of the orbitals or slight distortion can give a site a gradient or an asymmetry that the structure's symmetry forbids. Where it makes a site's atoms differ, the largest is given. An NQR line leaves out the hyperfine field of that order, which would split it.", "The remaining notes are on the crystal's structure and ground state.", "r²SCAN puts the magnetic metals Cr, Fe and Co too low in energy beside many of their compounds, so one that has been made can seem unstable, most of all where that element is among its competing phases.", "r²SCAN can give a metal moments that are too large, or that the real one lacks, and can choose the wrong order."], "caution": "Some of these results are doubtful; see the notes after them.", "values": {"sites": {"Hf": {"Vzz_1e21_V_per_m2": -5.41, "asymmetry": 0.47, "Vzz_axis": "towards a neighbouring Fe", "isotope": "177Hf", "quadrupole_coupling_size_MHz": 441, "highest_NQR_line_MHz": 92.3}, "Fe1": {"Vzz_1e21_V_per_m2": -1.75, "asymmetry": 0.97}, "Fe2": {"Vzz_1e21_V_per_m2": 0.54, "asymmetry": 0.9}, "Fe3": {"Vzz_1e21_V_per_m2": 1.84, "asymmetry": 0.91}, "Fe4": {"Vzz_1e21_V_per_m2": -4.13, "asymmetry": 0.61}, "Fe5": {"Vzz_1e21_V_per_m2": 1.89, "asymmetry": 0.75}, "P1": {"Vzz_1e21_V_per_m2": -2.91, "asymmetry": 0.58}, "P2": {"Vzz_1e21_V_per_m2": -3.37, "asymmetry": 0.09}, "P3": {"Vzz_1e21_V_per_m2": -1.14, "asymmetry": 0.55}}}, "structure": {"cell": {"a": 6.482, "b": 3.669, "c": 9.161, "beta": 100.11}, "sites": [["Hf", "2e", 0.1958, 0.25, 0.2905], ["Fe", "2e", 0.0792, 0.25, 0.5929], ["Fe", "2e", 0.3748, 0.25, 0.0119], ["Fe", "2e", 0.4665, 0.25, 0.5924], ["Fe", "2e", 0.687, 0.25, 0.2309], ["Fe", "2e", 0.8761, 0.25, 0.9953], ["P", "2e", 0.0968, 0.25, 0.8272], ["P", "2e", 0.5657, 0.25, 0.8254], ["P", "2e", 0.7456, 0.25, 0.4818]], "relaxed_in": "r²SCAN", "starting_structure": "a guess, made by putting other elements into another crystal's structure, and relaxing or resizing it with learned potentials"}, "ground_state": {"method": "r²SCAN", "program": "dft", "energy_above_hull_meV_per_atom": 5, "magnetic_order": "ferrimagnetic", "kind_of_order_is_decided_in_this_method": false}, "notes_on_the_results": {"notes": ["At Fe1, Fe2, Fe3, Fe4, Fe5, P1, P2 and P3, a coarser mesh of k-points may change the gradient by up to a quarter, or by 0.04 × 10²¹ V/m² where it is small.", "Where the asymmetry is near 1, Vzz's sign and axis say little.", "The remaining notes are on the crystal's structure and ground state.", "The crystal lies 5 meV per atom above another structure of this formula, one built by analogy with a form of ZrCr₅P₃, in space group P2_1/m, which starts out like this one and relaxes to a lower minimum."]}, "run_times": {"this_property": ["r²SCAN single point with electric field gradients, 2 runs (18 atoms, spin-polarised): 1.9 min (392 k-points) and 6.1 min (880 k-points) on 16 vCPUs."]}}